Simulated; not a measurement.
{"formula": "ScVO3", "space_group": "R-3", "property": "band gap", "method": {"name": "HSE06, without phonons or spin–orbit coupling", "program": "dft", "known_error": "In our tests on seven magnetic oxides of Ti or V, HSE06's gap was 0.9 to 2.2 eV wider than the measured one."}, "notes": ["The least direct gap is taken within one spin.", "HSE06's band edges were sought on its k-mesh, at points where the ground state's bands lie at or near their edges, and where its own levels pointed to a narrower gap. So a place that symmetry doesn't fix is usually taken from those bands, and is only rough.", "Excitations within a partly filled d shell can absorb light far below this gap.", "Coordinates of k are in the reciprocal axes of the conventional cell.", "The remaining notes are on the crystal's structure and ground state.", "r²SCAN+U can choose the wrong magnetic order, or give one to a crystal that really has none."], "caution": "The crystal's structure or ground state is in some doubt; see the notes after the results.", "values": {"band_gap_eV": 2.7, "gap_type": "indirect", "valence_top_at": "near k = (0.13, 0.5, 0.38)", "conduction_bottom_at": "Γ", "least_direct_gap_eV": 2.8, "least_direct_gap_at": "Γ", "sizes_of_the_largest_moments_within_atomic_spheres_μB": {"V": 1.56}}, "structure": {"cell": {"a": 5.197, "c": 14.026}, "sites": [["Sc", "6c", 0, 0, 0.1405], ["V", "6c", 0, 0, 0.3491], ["O", "18f", 0.0092, 0.3042, 0.2522]], "relaxed_in": "r²SCAN+U (U = 1 eV on V)", "starting_structure": "a calculated one from the Alexandria database"}, "ground_state": {"method": "r²SCAN+U", "program": "dft", "energy_above_hull_meV_per_atom": 46, "band_gap_eV": 1.17, "magnetic_order": "ferromagnetic", "kind_of_order_is_decided_in_this_method": false}, "notes_on_the_results": {"notes": ["Both edges belong to the majority spin.", "The remaining notes are on the crystal's structure and ground state.", "Another structure of this formula, one from the Materials Project in space group Pnma, lies 11 meV per atom below the crystal.", "The magnetic order is undecided, since the lowest states are too close to rank with confidence.", "The gap depends on the order: in r²SCAN+U and on the same k-points, another state, with opposed spins and no net moment, has a gap that is 0.26 eV wider."]}, "run_times": {"this_property": ["HSE06 single point with band energies (10 atoms, 4×4×4 k-mesh, bands at 1 k-point, spin-polarised): 23 s on 16 vCPUs (AMD EPYC)."]}}